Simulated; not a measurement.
{"material": "amorphous SiO₂/largely crystalline HfO₂ with an oxide layer of 50% Ga and 50% Zr", "family": "dipole layers between amorphous silica and largely crystalline hafnia", "design": {"dopant": "Zr", "codopant": "Ga", "share": 50}, "added_cations_1e14_per_cm2": {"Ga": 3.63, "Zr": 3.63}, "method": "Learned potentials made this structure. NEP89 quenched the two films, and PET-MAD relaxed them, and then, with every mass set to 25 u, melted the middle of the stack at 5000 K, held it at 3200 K for 4.5 ps, cooled it to 1400 K in 9 ps and then to 100 K, and relaxed it. r²SCAN at 500 eV (PAW, Γ point, dipole correction) then relaxed it for up to 12 steps, towards 0.12 eV/Å. Atoms tagged 0 stayed where the potentials put them, and those tagged 2 moved as one body. The undoped stacks' and crystalline oxides' values were calculated beforehand in the DFT code, with the same PAW files. A threshold shift is the vacuum step of a blank, which is the same stack with a layer of HfO₂, less this stack's.", "check_against_measurements": "This method missed its check: for six elements, differences between mean shifts were 0.32 V off, where 0.25 was allowed and predicting no change gives 0.44. That supports a large change's direction, and not its size. The other quantities are unchecked. No measured shift was compared for Ga. No measured shift was compared for Zr.", "limits": "There is no silicon channel, gate metal or fixed charge, and the layer was put at the interface by hand. The potentials have no explicit long-range electrostatics. PET-MAD's energies favour large dipoles more than r²SCAN's do, so it probably exaggerates differences between layers. The slab's free faces can set its gap. The melt's height is fixed by an assumed volume for each oxide, which the added thickness mostly repeats.", "note": "This is one small glass. Its step scatters from glass to glass by 0.6 to 1.2 V, depending on the layer, so only the mean of many is a prediction. A state's shares are as the DFT code divides it among the atoms, and another division would give other shares.", "zero_of_the_shifts": "The blank only adds HfO₂ to HfO₂, which should shift nothing, yet its vacuum step lies 0.26 ± 0.05 V from that of the stack with no layer, for an unknown cause. So the zero of these shifts is unsure by about that much, and those from the blank were mostly more negative than the measured ones.", "threshold_shift_of_all_cells_V": {"mean": 0.006, "standard_error": 0.062, "cells": 125, "mean_from_the_stack_with_no_layer": 0.278}, "r2SCAN": {"vacuum_step_hafnia_less_silica_eV": -1.88, "slab_gap_eV": 4.452, "highest_filled_state_shares": {"O": 0.96, "Si": 0.01, "Hf": 0.01, "Ga": 0.0, "Zr": 0.01}, "lowest_empty_state_shares": {"O": 0.49, "Si": 0.01, "Hf": 0.14, "Ga": 0.13, "Zr": 0.23}, "threshold_shift_V": 0.964, "largest_force_left_eV_per_angstrom": 0.095, "dopants": {"Ga": {"effective_coordination_number": 3.91, "oxygen_bond_angstrom": 1.847, "share_of_its_oxygens_on_Si": 0.36, "share_of_its_oxygens_on_Hf": 0.43}, "Zr": {"effective_coordination_number": 4.56, "oxygen_bond_angstrom": 2.045, "share_of_its_oxygens_on_Si": 0.37, "share_of_its_oxygens_on_Hf": 0.42}}, "Si_O_Si_bridges": 43, "oxygens_on_one_Si": 10, "O_O_bonds": 0}, "structure_from_the_learned_potentials": {"cell_angstrom": [10.5, 10.5, 29.0], "elements": "O O O O O O O O O O Si O O Si O Si O Si Si Si O O Si O Si Si O O O O O O O O O Si Si Si Si O O O O Si Si Si Si O O O O O O Si O Si Si Si O Si Si O O O Si O O O O O O O O O Hf O O Hf O O O O Hf Hf O Hf Hf O O O O O O O Hf Hf Hf O O O Hf O O O O Hf O O O O O Hf Hf O O O O Hf O O O Hf Hf O O Hf Hf O O O Hf O Hf O O Hf Hf O Hf O Hf O O O O O O O O O Ga O O Ga Zr Zr Zr O O Zr O O Ga O Ga O", "tags": "1111110101100110011011001100011111101000000011001010110101000101010000002122121222221111211211111221122111122212122222112121221122222111112122111111111111111111111111", "positions_angstrom": [[2.694, 7.011, 12.85], [4.784, 8.7, 12.261], [9.451, 9.83, 10.753], [1.332, 0.452, 9.989], [9.655, 4.748, 11.144], [6.287, 1.254, 16.504], [4.453, 9.65, 6.776], [9.679, 8.597, 13.027], [8.537, 1.467, 6.328], [8.811, 7.177, 10.768], [4.233, 7.159, 12.409], [7.376, 3.233, 5.015], [0.946, 4.693, 7.017], [3.681, 2.711, 12.501], [5.764, 0.214, 10.675], [6.876, 3.673, 8.938], [5.668, 2.308, 6.54], [6.626, 3.065, 12.757], [1.402, 2.067, 10.292], [7.638, 4.477, 6.056], [7.453, 4.848, 9.911], [6.988, 2.114, 9.368], [7.037, 1.801, 5.8], [3.736, 7.984, 8.836], [9.614, 9.451, 14.431], [10.406, 10.275, 9.539], [4.227, 7.091, 6.429], [0.634, 2.072, 6.608], [2.06, 8.692, 6.91], [7.378, 9.07, 12.101], [3.272, 3.965, 13.45], [4.508, 6.47, 10.929], [0.831, 2.442, 15.409], [0.364, 8.994, 15.337], [7.045, 4.441, 13.527], [10.15, 5.696, 7.04], [10.004, 2.128, 14.567], [1.544, 3.213, 7.346], [5.978, 0.838, 9.187], [6.539, 0.26, 5.423], [0.088, 8.867, 8.742], [5.784, 6.479, 8.405], [7.687, 3.846, 7.554], [4.573, 2.698, 7.666], [5.992, 9.245, 11.313], [4.982, 7.234, 9.572], [0.469, 8.68, 7.16], [9.09, 5.178, 5.915], [6.099, 8.296, 10.024], [5.279, 3.87, 8.58], [3.796, 1.352, 13.383], [10.352, 9.984, 6.384], [2.621, 2.481, 11.278], [8.865, 8.591, 11.625], [9.738, 0.863, 8.515], [9.464, 3.255, 11.777], [5.798, 6.813, 6.798], [8.875, 5.685, 10.061], [4.536, 1.378, 8.622], [9.944, 0.983, 6.914], [3.575, 8.362, 7.246], [7.912, 2.739, 11.82], [6.461, 5.6, 5.969], [0.894, 5.238, 14.653], [6.073, 9.755, 6.64], [5.214, 3.057, 11.947], [9.519, 5.755, 8.534], [6.605, 8.215, 6.488], [3.15, 3.108, 7.005], [6.627, 10.364, 8.055], [1.504, 2.949, 8.934], [10.481, 7.232, 6.643], [4.62, 1.353, 22.168], [2.795, 4.448, 16.355], [1.118, 8.074, 23.557], [1.115, 9.328, 21.974], [4.904, 6.368, 13.711], [6.367, 5.49, 22.457], [6.321, 2.728, 20.09], [1.12, 6.603, 22.17], [6.366, 4.115, 23.927], [8.114, 9.33, 21.974], [9.867, 5.491, 22.457], [4.62, 2.823, 23.559], [0.92, 7.789, 18.145], [1.115, 3.842, 19.886], [9.832, 1.298, 18.701], [9.869, 2.681, 20.164], [8.117, 6.606, 22.167], [8.051, 5.251, 18.44], [2.826, 2.665, 19.969], [1.121, 4.077, 21.977], [6.406, 7.894, 20.187], [6.406, 10.472, 20.277], [2.77, 6.443, 18.226], [1.136, 9.12, 19.774], [2.84, 1.243, 18.522], [2.869, 1.675, 23.985], [2.867, 4.116, 23.936], [0.939, 2.626, 18.134], [8.084, 3.83, 19.881], [9.863, 1.676, 23.984], [2.869, 6.926, 23.985], [6.312, 5.227, 20.314], [8.124, 10.498, 18.345], [6.417, 6.531, 18.65], [1.114, 5.204, 18.339], [6.367, 9.366, 23.933], [8.118, 1.358, 22.159], [4.618, 6.605, 22.166], [3.007, 7.964, 19.546], [9.865, 0.24, 22.458], [4.576, 4.003, 19.878], [6.366, 6.924, 23.984], [9.867, 6.926, 23.983], [4.624, 9.329, 21.972], [4.615, 4.078, 21.976], [2.867, 0.24, 22.457], [1.104, 0.087, 18.352], [8.149, 2.494, 18.311], [1.117, 1.353, 22.174], [4.714, 9.144, 19.777], [4.619, 8.074, 23.557], [9.882, 10.497, 20.288], [2.868, 9.367, 23.926], [8.118, 2.824, 23.553], [6.406, 1.309, 18.617], [3.48, 1.522, 16.345], [8.118, 4.082, 21.971], [6.372, 1.673, 23.982], [8.117, 8.075, 23.558], [9.866, 4.118, 23.929], [6.37, 0.238, 22.457], [2.833, 5.215, 20.265], [8.219, 9.152, 15.204], [9.73, 6.502, 18.622], [8.116, 9.107, 19.85], [5.378, 8.221, 17.953], [1.118, 2.826, 23.562], [4.598, 0.186, 18.469], [2.868, 5.488, 22.462], [9.862, 9.368, 23.93], [9.851, 7.991, 20.071], [4.603, 5.521, 18.366], [10.015, 3.089, 13.274], [6.451, 1.919, 13.969], [6.592, 6.619, 16.063], [2.833, 10.426, 20.267], [5.73, 3.927, 15.815], [10.416, 2.308, 10.892], [7.127, 2.628, 15.604], [8.906, 2.789, 15.629], [4.649, 2.762, 18.248], [0.738, 7.518, 16.22], [6.673, 8.577, 16.272], [2.738, 5.664, 14.357], [0.723, 4.213, 16.344], [9.881, 5.219, 20.285], [5.22, 9.385, 15.206], [4.809, 0.758, 14.982], [10.05, 6.125, 16.617], [8.075, 7.8, 18.167], [4.156, 3.277, 16.551], [9.729, 0.576, 14.196], [6.154, 5.458, 14.726], [2.538, 6.963, 16.235]]}, "structure_after_r2SCAN": {"cell_angstrom": [10.5, 10.5, 29.0], "elements": "O O O O O O O O O O Si O O Si O Si O Si Si Si O O Si O Si Si O O O O O O O O O Si Si Si Si O O O O Si Si Si Si O O O O O O Si O Si Si Si O Si Si O O O Si O O O O O O O O O Hf O O Hf O O O O Hf Hf O Hf Hf O O O O O O O Hf Hf Hf O O O Hf O O O O Hf O O O O O Hf Hf O O O O Hf O O O Hf Hf O O Hf Hf O O O Hf O Hf O O Hf Hf O Hf O Hf O O O O O O O O O Ga O O Ga Zr Zr Zr O O Zr O O Ga O Ga O", "tags": "1111110101100110011011001100011111101000000011001010110101000101010000002122121222221111211211111221122111122212122222112121221122222111112122111111111111111111111111", "positions_angstrom": [[2.713, 7.01, 12.803], [4.794, 8.709, 12.248], [9.417, 9.843, 10.721], [1.339, 0.43, 9.975], [9.686, 4.749, 11.1], [6.315, 1.242, 16.356], [4.453, 9.65, 6.776], [9.716, 8.548, 12.945], [8.537, 1.467, 6.328], [8.79, 7.168, 10.74], [4.252, 7.17, 12.374], [7.376, 3.233, 5.015], [0.946, 4.693, 7.017], [3.754, 2.664, 12.402], [5.784, 0.227, 10.681], [6.876, 3.673, 8.938], [5.668, 2.308, 6.54], [6.67, 3.055, 12.646], [1.425, 2.043, 10.266], [7.638, 4.477, 6.056], [7.452, 4.846, 9.913], [6.987, 2.113, 9.354], [7.037, 1.801, 5.8], [3.736, 7.984, 8.836], [9.701, 9.441, 14.315], [10.404, 10.274, 9.528], [4.227, 7.091, 6.429], [0.634, 2.072, 6.608], [2.06, 8.692, 6.91], [7.382, 9.05, 12.087], [3.367, 3.879, 13.41], [4.534, 6.474, 10.912], [0.886, 2.399, 15.277], [0.484, 8.998, 15.181], [7.092, 4.424, 13.424], [10.15, 5.696, 7.04], [10.045, 2.092, 14.458], [1.544, 3.213, 7.346], [5.978, 0.838, 9.187], [6.539, 0.26, 5.423], [0.088, 8.867, 8.742], [5.784, 6.479, 8.405], [7.687, 3.846, 7.554], [4.573, 2.698, 7.666], [5.999, 9.253, 11.298], [4.988, 7.245, 9.557], [0.469, 8.68, 7.16], [9.09, 5.178, 5.915], [6.097, 8.318, 10.001], [5.279, 3.87, 8.58], [3.894, 1.272, 13.226], [10.352, 9.984, 6.384], [2.66, 2.464, 11.22], [8.859, 8.583, 11.572], [9.738, 0.863, 8.515], [9.495, 3.258, 11.718], [5.798, 6.813, 6.798], [8.875, 5.681, 10.04], [4.536, 1.378, 8.622], [9.944, 0.983, 6.914], [3.575, 8.362, 7.246], [7.956, 2.723, 11.723], [6.461, 5.6, 5.969], [0.94, 5.175, 14.502], [6.073, 9.755, 6.64], [5.265, 3.046, 11.829], [9.519, 5.755, 8.534], [6.605, 8.215, 6.488], [3.15, 3.108, 7.005], [6.627, 10.364, 8.055], [1.504, 2.949, 8.934], [10.481, 7.232, 6.643], [4.63, 1.314, 21.978], [2.821, 4.413, 16.249], [1.128, 8.036, 23.368], [1.125, 9.29, 21.785], [4.927, 6.347, 13.646], [6.376, 5.451, 22.268], [6.333, 2.7, 19.926], [1.13, 6.564, 21.98], [6.376, 4.076, 23.738], [8.124, 9.292, 21.785], [9.877, 5.453, 22.268], [4.629, 2.784, 23.37], [0.953, 7.771, 17.98], [1.125, 3.806, 19.705], [9.84, 1.274, 18.518], [9.883, 2.637, 19.994], [8.127, 6.567, 21.978], [8.075, 5.222, 18.257], [2.846, 2.638, 19.771], [1.13, 4.038, 21.788], [6.429, 7.854, 20.015], [6.42, 10.436, 20.095], [2.79, 6.41, 18.079], [1.157, 9.102, 19.589], [2.858, 1.222, 18.324], [2.879, 1.636, 23.796], [2.877, 4.077, 23.746], [0.937, 2.611, 17.961], [8.1, 3.8, 19.7], [9.872, 1.638, 23.795], [2.879, 6.888, 23.796], [6.334, 5.193, 20.126], [8.124, 10.46, 18.161], [6.434, 6.493, 18.47], [1.122, 5.182, 18.177], [6.377, 9.328, 23.743], [8.128, 1.319, 21.969], [4.627, 6.566, 21.976], [3.023, 7.935, 19.392], [9.875, 0.202, 22.269], [4.595, 3.973, 19.693], [6.376, 6.885, 23.795], [9.877, 6.887, 23.794], [4.633, 9.291, 21.783], [4.624, 4.039, 21.787], [2.877, 0.202, 22.268], [1.121, 0.067, 18.172], [8.155, 2.465, 18.153], [1.126, 1.314, 21.985], [4.729, 9.11, 19.592], [4.629, 8.036, 23.368], [9.89, 10.461, 20.097], [2.878, 9.329, 23.737], [8.127, 2.786, 23.364], [6.411, 1.283, 18.456], [3.52, 1.505, 16.174], [8.127, 4.044, 21.782], [6.382, 1.635, 23.792], [8.126, 8.036, 23.369], [9.876, 4.079, 23.739], [6.38, 0.199, 22.267], [2.843, 5.185, 20.075], [8.339, 9.158, 15.144], [9.751, 6.479, 18.444], [8.133, 9.074, 19.671], [5.39, 8.194, 17.796], [1.127, 2.787, 23.372], [4.611, 0.162, 18.292], [2.878, 5.449, 22.272], [9.872, 9.329, 23.74], [9.871, 7.956, 19.891], [4.625, 5.496, 18.194], [9.999, 3.129, 13.231], [6.497, 1.911, 13.853], [6.668, 6.615, 15.949], [2.847, 10.401, 20.08], [5.786, 3.928, 15.701], [10.455, 2.287, 10.887], [7.167, 2.625, 15.476], [8.956, 2.692, 15.562], [4.68, 2.738, 18.072], [0.793, 7.501, 16.057], [6.766, 8.573, 16.171], [2.779, 5.611, 14.246], [0.75, 4.178, 16.196], [9.893, 5.18, 20.099], [5.324, 9.343, 15.078], [4.864, 0.702, 14.841], [10.093, 6.12, 16.441], [8.098, 7.774, 18.0], [4.197, 3.255, 16.369], [9.793, 0.555, 14.034], [6.216, 5.462, 14.613], [2.571, 6.921, 16.083]]}, "run_times": ["melt and quench of 2 cells with the learned potential PET-MAD, 64 runs (166 atoms): 2,154 to 4,766 s each on 4 vCPUs (AMD EPYC, Intel Xeon).", "r²SCAN relaxation, 128 runs (166 atoms): 99 to 749 s each on 16 vCPUs (AMD EPYC, Intel Xeon).", "HSE06 single point, 4 runs (166 atoms): 464 to 892 s each on 16 vCPUs (AMD EPYC, Intel Xeon)."]}